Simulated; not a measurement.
{"material": "amorphous SiO₂/largely crystalline HfO₂ with an oxide layer of 50% Ge and 50% Zr", "family": "dipole layers between amorphous silica and largely crystalline hafnia", "design": {"dopant": "Ge", "codopant": "Zr", "share": 50}, "added_cations_1e14_per_cm2": {"Ge": 3.63, "Zr": 3.63}, "method": "Learned potentials made this structure. NEP89 quenched the two films, and PET-MAD relaxed them, and then, with every mass set to 25 u, melted the middle of the stack at 5000 K, held it at 3200 K for 4.5 ps, cooled it to 1400 K in 9 ps and then to 100 K, and relaxed it. r²SCAN at 500 eV (PAW, Γ point, dipole correction) then relaxed it for up to 12 steps, towards 0.12 eV/Å. Atoms tagged 0 stayed where the potentials put them, and those tagged 2 moved as one body. The undoped stacks' and crystalline oxides' values were calculated beforehand in the DFT code, with the same PAW files. A threshold shift is the vacuum step of a blank, which is the same stack with a layer of HfO₂, less this stack's.", "check_against_measurements": "This method missed its check: for six elements, differences between mean shifts were 0.32 V off, where 0.25 was allowed and predicting no change gives 0.44. That supports a large change's direction, and not its size. The other quantities are unchecked. No measured shift was compared for Ge. No measured shift was compared for Zr.", "limits": "There is no silicon channel, gate metal or fixed charge, and the layer was put at the interface by hand. The potentials have no explicit long-range electrostatics. PET-MAD's energies favour large dipoles more than r²SCAN's do, so it probably exaggerates differences between layers. The slab's free faces can set its gap. The melt's height is fixed by an assumed volume for each oxide, which the added thickness mostly repeats.", "note": "This is one small glass. Its step scatters from glass to glass by 0.6 to 1.2 V, depending on the layer, so only the mean of many is a prediction. A state's shares are as the DFT code divides it among the atoms, and another division would give other shares.", "zero_of_the_shifts": "The blank only adds HfO₂ to HfO₂, which should shift nothing, yet its vacuum step lies 0.26 ± 0.05 V from that of the stack with no layer, for an unknown cause. So the zero of these shifts is unsure by about that much, and those from the blank were mostly more negative than the measured ones. This layer's mean shift is negative from the blank and positive from the stack with no layer, so the calculation doesn't show which way it moves a threshold.", "threshold_shift_of_all_cells_V": {"mean": -0.046, "standard_error": 0.062, "cells": 127, "mean_from_the_stack_with_no_layer": 0.218}, "r2SCAN": {"vacuum_step_hafnia_less_silica_eV": -1.784, "slab_gap_eV": 4.14, "highest_filled_state_shares": {"Si": 0.0, "O": 0.95, "Hf": 0.03, "Zr": 0.01, "Ge": 0.01}, "lowest_empty_state_shares": {"Si": 0.0, "O": 0.39, "Hf": 0.61, "Zr": 0.0, "Ge": 0.0}, "threshold_shift_V": -0.133, "largest_force_left_eV_per_angstrom": 0.085, "dopants": {"Ge": {"effective_coordination_number": 4.51, "oxygen_bond_angstrom": 1.802, "share_of_its_oxygens_on_Si": 0.18, "share_of_its_oxygens_on_Hf": 0.53}, "Zr": {"effective_coordination_number": 4.99, "oxygen_bond_angstrom": 2.075, "share_of_its_oxygens_on_Si": 0.4, "share_of_its_oxygens_on_Hf": 0.55}}, "Si_O_Si_bridges": 42, "oxygens_on_one_Si": 12, "O_O_bonds": 0}, "structure_from_the_learned_potentials": {"cell_angstrom": [10.5, 10.5, 29.0], "elements": "Si Si O O Si O Si O O O O O Si O O O Si O O O O Si O O Si O O O O O Si O O O O O O Si O O Si O O O Si O O O O O O Si O Si O O O Si O Si Si O Si Si Si Si Si O Si O Si O O O O Hf O Hf O O Hf O O Hf Hf Hf O Hf Hf O Hf O O O O O O O O Hf Hf O O O Hf Hf O Hf O O O O O Hf O O Hf Hf O O O Hf O O O O O Hf O O O Hf Hf O O O O Hf Hf Hf O O O O O O O Zr O O O O O O Ge O O O Zr Zr O Ge O Ge Ge Zr O O", "tags": "111011001010100101001111001110011000111011100111001000000111101000000110222122221111121121111222212122212212221121122211112111211122212211212121111111111111111111111111", "positions_angstrom": [[2.348, 5.765, 15.516], [10.252, 4.581, 11.439], [9.71, 7.753, 9.849], [8.092, 8.083, 7.72], [0.156, 2.649, 9.05], [10.212, 0.373, 16.804], [3.524, 4.917, 7.745], [3.116, 3.634, 6.8], [2.231, 6.124, 13.921], [4.098, 6.416, 5.253], [5.209, 3.313, 11.154], [0.769, 2.7, 5.824], [2.334, 6.134, 12.297], [2.774, 8.664, 6.223], [2.64, 6.227, 7.386], [7.632, 1.767, 9.694], [5.498, 5.743, 5.885], [0.27, 3.89, 10.065], [1.29, 6.825, 5.297], [4.812, 10.078, 5.817], [4.504, 9.396, 10.5], [3.896, 8.708, 11.864], [10.304, 3.594, 12.726], [3.114, 1.053, 10.703], [6.309, 0.128, 6.011], [5.06, 5.32, 7.392], [2.747, 7.571, 11.658], [5.117, 8.086, 12.728], [3.615, 4.579, 9.323], [6.863, 2.955, 7.454], [2.055, 2.389, 6.78], [5.158, 1.472, 9.253], [9.716, 8.402, 12.482], [10.346, 6.828, 7.638], [1.585, 2.335, 8.338], [8.13, 5.674, 8.732], [3.737, 0.72, 15.922], [8.695, 1.0, 10.632], [3.087, 9.859, 12.671], [6.619, 6.899, 5.829], [3.446, 0.907, 12.318], [5.066, 0.951, 12.546], [7.585, 7.362, 10.998], [3.594, 10.123, 8.252], [2.75, 7.057, 5.992], [8.682, 5.012, 11.196], [5.957, 5.527, 10.365], [8.46, 9.924, 10.766], [6.418, 1.572, 5.252], [9.166, 7.465, 5.397], [10.122, 1.396, 9.972], [3.431, 10.082, 6.646], [10.021, 4.987, 5.887], [7.791, 7.989, 6.112], [2.642, 0.963, 6.282], [6.151, 4.342, 5.278], [6.517, 0.387, 7.596], [5.576, 7.609, 14.208], [1.097, 1.923, 18.479], [4.11, 0.271, 9.656], [4.566, 4.69, 10.642], [9.66, 3.036, 7.807], [7.541, 5.843, 10.35], [9.029, 7.041, 8.559], [10.364, 6.546, 6.027], [6.956, 3.012, 5.821], [6.589, 1.735, 8.482], [8.534, 3.008, 5.425], [9.867, 3.431, 6.232], [5.217, 6.042, 14.372], [8.881, 8.369, 11.112], [7.341, 9.453, 5.559], [6.0, 7.408, 23.742], [8.392, 9.157, 21.735], [3.192, 0.407, 23.689], [5.363, 4.016, 18.11], [5.671, 2.158, 21.931], [9.809, 0.404, 22.22], [5.999, 0.408, 23.742], [3.142, 9.159, 21.732], [7.983, 8.862, 15.95], [4.831, 8.46, 15.353], [1.845, 4.177, 18.944], [2.831, 2.137, 19.57], [0.429, 3.699, 17.469], [7.143, 9.157, 23.319], [1.761, 0.159, 19.888], [8.361, 2.078, 19.554], [4.558, 7.408, 22.215], [4.338, 5.821, 18.158], [3.047, 9.13, 19.509], [6.786, 5.408, 18.721], [9.081, 2.578, 17.644], [5.671, 5.657, 21.93], [3.142, 2.159, 21.733], [0.75, 0.404, 23.745], [3.142, 5.661, 21.733], [7.247, 0.482, 16.83], [8.44, 3.908, 23.694], [8.54, 5.761, 19.636], [1.895, 5.655, 23.32], [5.999, 3.909, 23.744], [0.42, 9.156, 21.932], [1.269, 2.794, 15.963], [7.144, 5.657, 23.32], [1.895, 2.155, 23.32], [7.067, 7.502, 20.109], [7.144, 2.156, 23.32], [0.75, 3.906, 23.748], [3.19, 3.907, 23.688], [7.384, 8.313, 17.796], [4.674, 9.18, 18.124], [8.392, 2.159, 21.736], [5.773, 7.302, 18.658], [9.807, 8.081, 15.813], [3.192, 7.408, 23.691], [9.807, 7.405, 22.22], [4.558, 3.908, 22.216], [4.16, 2.254, 18.012], [9.264, 3.861, 20.065], [7.092, 0.164, 19.559], [2.976, 5.68, 19.633], [0.42, 5.655, 21.933], [3.351, 4.517, 15.747], [9.887, 5.751, 18.115], [4.307, 7.458, 20.124], [0.419, 2.156, 21.935], [5.628, 0.652, 18.294], [4.203, 3.904, 20.074], [4.284, 0.504, 19.965], [0.751, 7.405, 23.745], [1.896, 9.154, 23.319], [9.807, 3.905, 22.221], [4.953, 3.046, 14.192], [8.441, 7.408, 23.695], [8.441, 0.406, 23.693], [6.544, 2.52, 18.873], [8.413, 9.034, 19.606], [4.559, 0.409, 22.217], [3.17, 9.321, 16.014], [5.67, 9.158, 21.929], [9.607, 0.465, 19.902], [8.392, 5.66, 21.735], [9.586, 7.383, 20.203], [0.914, 5.408, 16.264], [8.306, 1.74, 12.106], [8.693, 10.368, 14.847], [10.408, 9.454, 14.062], [8.892, 2.475, 14.941], [0.853, 5.733, 11.739], [3.56, 5.174, 11.815], [1.679, 9.296, 14.798], [6.206, 4.164, 16.364], [7.109, 4.123, 13.496], [5.888, 4.474, 14.695], [1.887, 7.323, 19.149], [1.969, 9.529, 17.704], [10.101, 8.992, 18.421], [3.079, 2.461, 15.161], [0.563, 7.32, 17.401], [7.15, 7.846, 14.524], [0.533, 0.134, 18.433], [0.111, 0.766, 13.22], [9.616, 2.149, 13.378], [8.798, 1.28, 16.263], [6.239, 2.529, 12.564], [2.48, 7.203, 16.354], [2.671, 1.928, 13.286]]}, "structure_after_r2SCAN": {"cell_angstrom": [10.5, 10.5, 29.0], "elements": "Si Si O O Si O Si O O O O O Si O O O Si O O O O Si O O Si O O O O O Si O O O O O O Si O O Si O O O Si O O O O O O Si O Si O O O Si O Si Si O Si Si Si Si Si O Si O Si O O O O Hf O Hf O O Hf O O Hf Hf Hf O Hf Hf O Hf O O O O O O O O Hf Hf O O O Hf Hf O Hf O O O O O Hf O O Hf Hf O O O Hf O O O O O Hf O O O Hf Hf O O O O Hf Hf Hf O O O O O O O Zr O O O O O O Ge O O O Zr Zr O Ge O Ge Ge Zr O O", "tags": "111011001010100101001111001110011000111011100111001000000111101000000110222122221111121121111222212122212212221121122211112111211122212211212121111111111111111111111111", "positions_angstrom": [[2.324, 5.756, 15.347], [10.259, 4.602, 11.382], [9.712, 7.761, 9.839], [8.092, 8.083, 7.72], [0.153, 2.623, 9.028], [10.081, 0.387, 16.43], [3.524, 4.917, 7.745], [3.116, 3.634, 6.8], [2.232, 6.137, 13.768], [4.098, 6.416, 5.253], [5.168, 3.234, 11.11], [0.769, 2.7, 5.824], [2.339, 6.129, 12.148], [2.774, 8.664, 6.223], [2.64, 6.227, 7.386], [7.628, 1.763, 9.687], [5.498, 5.743, 5.885], [0.259, 3.848, 10.047], [1.29, 6.825, 5.297], [4.812, 10.078, 5.817], [4.583, 9.378, 10.413], [3.939, 8.62, 11.704], [10.367, 3.653, 12.694], [3.143, 0.978, 10.74], [6.309, 0.128, 6.011], [5.06, 5.32, 7.392], [2.759, 7.534, 11.445], [5.133, 7.893, 12.5], [3.608, 4.559, 9.31], [6.863, 2.955, 7.454], [2.055, 2.389, 6.78], [5.148, 1.487, 9.23], [9.709, 8.422, 12.443], [10.346, 6.828, 7.638], [1.585, 2.335, 8.338], [8.13, 5.674, 8.732], [3.996, 0.595, 15.938], [8.711, 0.976, 10.58], [3.228, 9.721, 12.656], [6.619, 6.899, 5.829], [3.524, 0.791, 12.339], [5.146, 0.874, 12.527], [7.574, 7.349, 10.968], [3.594, 10.123, 8.252], [2.75, 7.057, 5.992], [8.692, 5.011, 11.17], [5.967, 5.466, 10.358], [8.42, 9.914, 10.729], [6.418, 1.572, 5.252], [9.166, 7.465, 5.397], [10.132, 1.334, 9.902], [3.431, 10.082, 6.646], [10.021, 4.987, 5.887], [7.791, 7.989, 6.112], [2.642, 0.963, 6.282], [6.151, 4.342, 5.278], [6.517, 0.387, 7.596], [5.6, 7.5, 13.982], [0.844, 1.953, 18.178], [4.131, 0.269, 9.636], [4.574, 4.636, 10.614], [9.66, 3.036, 7.807], [7.539, 5.827, 10.334], [9.029, 7.041, 8.559], [10.364, 6.546, 6.027], [6.956, 3.012, 5.821], [6.589, 1.735, 8.482], [8.534, 3.008, 5.425], [9.867, 3.431, 6.232], [5.089, 6.011, 14.321], [8.861, 8.367, 11.085], [7.341, 9.453, 5.559], [5.727, 7.439, 23.389], [8.119, 9.188, 21.381], [2.92, 0.438, 23.336], [5.104, 4.091, 17.752], [5.398, 2.188, 21.578], [9.536, 0.434, 21.867], [5.726, 0.439, 23.389], [2.87, 9.189, 21.379], [7.716, 8.86, 15.592], [5.018, 8.493, 15.135], [1.58, 4.22, 18.635], [2.579, 2.181, 19.234], [0.214, 3.704, 17.157], [6.871, 9.188, 22.966], [1.511, 0.188, 19.584], [8.033, 2.056, 19.212], [4.285, 7.438, 21.862], [4.111, 5.882, 17.86], [2.816, 9.165, 19.186], [6.526, 5.429, 18.467], [8.848, 2.517, 17.362], [5.398, 5.688, 21.577], [2.869, 2.189, 21.38], [0.478, 0.435, 23.392], [2.869, 5.691, 21.38], [7.02, 0.478, 16.454], [8.168, 3.939, 23.341], [8.316, 5.764, 19.278], [1.623, 5.685, 22.967], [5.727, 3.939, 23.39], [0.148, 9.187, 21.579], [1.228, 2.797, 15.733], [6.872, 5.687, 22.967], [1.622, 2.186, 22.967], [6.817, 7.575, 19.808], [6.872, 2.187, 22.967], [0.477, 3.936, 23.395], [2.918, 3.938, 23.335], [7.227, 8.273, 17.458], [4.446, 9.123, 17.8], [8.119, 2.189, 21.382], [5.571, 7.338, 18.359], [9.618, 8.144, 15.592], [2.919, 7.438, 23.338], [9.535, 7.436, 21.867], [4.286, 3.939, 21.863], [3.803, 2.411, 17.561], [8.993, 3.875, 19.712], [6.845, 0.166, 19.084], [2.737, 5.72, 19.301], [0.147, 5.686, 21.58], [3.325, 4.506, 15.661], [9.664, 5.751, 17.737], [4.048, 7.484, 19.8], [0.146, 2.186, 21.582], [5.308, 0.718, 17.786], [3.943, 3.929, 19.729], [4.022, 0.571, 19.524], [0.479, 7.436, 23.392], [1.624, 9.185, 22.966], [9.535, 3.936, 21.868], [4.941, 2.981, 14.122], [8.168, 7.438, 23.342], [8.168, 0.437, 23.34], [6.206, 2.509, 18.489], [8.182, 9.086, 19.247], [4.286, 0.44, 21.864], [3.218, 9.228, 15.816], [5.397, 9.189, 21.576], [9.33, 0.495, 19.595], [8.119, 5.69, 21.382], [9.338, 7.392, 19.841], [0.851, 5.416, 16.016], [8.37, 1.766, 12.022], [8.497, 10.376, 14.546], [10.363, 9.507, 14.006], [8.792, 2.517, 14.74], [0.856, 5.765, 11.602], [3.572, 5.135, 11.782], [1.668, 9.34, 14.676], [6.234, 4.174, 16.166], [7.018, 4.18, 13.282], [5.835, 4.459, 14.519], [1.64, 7.356, 18.821], [1.845, 9.615, 17.386], [9.939, 9.034, 18.131], [3.113, 2.412, 15.206], [0.364, 7.319, 17.095], [7.195, 7.634, 14.176], [0.349, 0.146, 18.095], [0.142, 0.796, 13.143], [9.668, 2.187, 13.264], [8.596, 1.247, 15.974], [6.272, 2.474, 12.476], [2.442, 7.208, 16.142], [2.74, 1.725, 13.379]]}, "run_times": ["melt and quench of 2 cells with the learned potential PET-MAD, 64 runs (168 atoms): 2,109 to 6,136 s each on 4 vCPUs (AMD EPYC, Intel Xeon).", "r²SCAN relaxation, 128 runs (168 atoms): 109 to 1,569 s each on 16 vCPUs (AMD EPYC, Intel Xeon).", "HSE06 single point, 4 runs (168 atoms): 424 to 1,477 s each on 16 vCPUs (AMD EPYC, Intel Xeon)."]}